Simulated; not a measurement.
{"formula": "Ba2GaSe4", "space_group": "P2_1/c", "property": "orbital make-up of the electronic states", "method": {"name": "r²SCAN+rVV10, with Löwdin's projections of the states", "program": "our DFT code", "known_error": "In our tests on 61 crystals, our DFT code and VASP agreed within 0.05 eV on a centre and 1 point on a share nine times in ten, but another choice of orbitals often changes a share by 10 to 60% of itself, and typically moves a centre by 0.1 eV, or by 0.3 for an early metal's d and 0.7 for a metal's p."}, "notes": ["Our DFT code projects the states on free atoms' orbitals, made orthogonal by Löwdin's method, and our own script averages over energy, so counts and shares are approximate.", "A shell's centre is the mean energy of the middle 80% of its filled states, over all its element's atoms, and its marks are the means around their 10% and 90% points. Its count includes its share of the bonds, so a formally empty shell has one too.", "Energies are from the valence-band top, and states are counted down to −17 eV. A shell may have gaps between its marks, so its centre is a mean and needn't be a level. Weight in a distant band can pull a mark far out, and the centre too.", "The shares of the highest filled and the lowest empty state are means over any states that are degenerate with them. Those within 0.3 eV can differ, since a flatter band nearby can outweigh that state.", "The rest of the states lies in shells that aren't named, such as most elements' outer s, or in no orbital, as between the atoms. Most metals' empty p shells aren't projected on, so their neighbours' counts and shares take in part of that weight.", "The empty d shell of Ba is projected on for the shares, and not for the counts.", "The d shell of Ba is wide enough to take in part of the neighbours' states, so its weight in the filled states can be too high.", "These states are calculated without spin–orbit coupling, which would split Ba 5p and Se 4p.", "The remaining notes are on the crystal's structure and ground state.", "The gap in r²SCAN+rVV10 is typically 20 to 30% too narrow, by our tests."], "values": {"filled_shells": {"Ba 5p": {"electrons_per_atom": 6.0, "centre_eV": -12.45, "lower_mark_eV": -13.1, "upper_mark_eV": -11.5}, "Ga 4s": {"electrons_per_atom": 1.0, "centre_eV": -7.14, "lower_mark_eV": -13.2, "upper_mark_eV": -4.7}, "Ga 4p": {"electrons_per_atom": 1.8, "centre_eV": null, "lower_mark_eV": null, "upper_mark_eV": -1.9}, "Se 4p": {"electrons_per_atom": 4.9, "centre_eV": -1.84, "lower_mark_eV": -4.2, "upper_mark_eV": -0.6}}, "shares_within_0.3_eV_of_the_valence_band_top_percent": {"Se 4p": 89, "Ba 5d": 7, "Ga 4p": 1, "the rest": 3}, "shares_within_0.3_eV_of_the_conduction_band_bottom_percent": {"Se 4p": 69, "Ba 5d": 17, "the rest": 14}, "shares_of_the_highest_filled_state_percent": {"Se 4p": 91, "Ba 5d": 6, "the rest": 3}, "shares_of_the_lowest_empty_state_percent": {"Se 4p": 67, "Ba 5d": 17, "Ga 4p": 1, "Ga 4s": 1, "the rest": 15}}, "structure": {"cell": {"a": 13.229, "b": 6.438, "c": 20.62, "beta": 104.36}, "sites": [["Ba", "4e", 0.0264, 0.2316, 0.1873], ["Ba", "4e", 0.1188, 0.2373, 0.4621], ["Ba", "4e", 0.3534, 0.7437, 0.451], ["Ba", "4e", 0.3929, 0.2353, 0.2839], ["Ga", "4e", 0.1964, 0.6826, 0.6], ["Ga", "4e", 0.3858, 0.1767, 0.5982], ["Se", "4e", 0.0809, 0.7264, 0.1653], ["Se", "4e", 0.1092, 0.7355, 0.4823], ["Se", "4e", 0.1868, 0.049, 0.3255], ["Se", "4e", 0.1879, 0.0795, 0.8248], ["Se", "4e", 0.2289, 0.1893, 0.1261], ["Se", "4e", 0.3727, 0.6953, 0.1161], ["Se", "4e", 0.3844, 0.2461, 0.4852], ["Se", "4e", 0.4571, 0.7354, 0.3214]], "relaxed_in": "r²SCAN+rVV10", "starting_structure": "a calculated one from the Materials Project"}, "ground_state": {"method": "r²SCAN+rVV10", "program": "our DFT code", "energy_above_hull_meV_per_atom": 0, "magnetic_order": "none"}, "notes_on_the_results": {"notes": ["Part of Ga 4p lies far down, among the s bands, which pull its lower mark down to −12.8 eV, and can pull its centre too, which comes out at −5.55 eV, so neither is given as a value.", "The highest energy at which Ba 5p holds most of the states is −11.98 eV, with no empty range between that and the next filled states."]}, "run_times": {"this_property": ["Our DFT code, r²SCAN+rVV10 single point with density of states, 2 runs (56 atoms, 36 k-points, 135-point k-mesh for the density of states): 11 to 12 min each on 16 vCPUs (AMD EPYC).", "Of these, the runs added for the analysis of the shells (methods run: r²SCAN+rVV10) used 3.1 vCPU-hours.", "Of these, the runs added for the analysis of the band edges (methods run: r²SCAN+rVV10) used 2.9 vCPU-hours.", "A calculation may also rest on runs that weren't added for it."]}}